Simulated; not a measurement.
{"formula": "Mg4Ag15Al", "space_group": "P4/mmm", "property": "Bader charges", "method": {"name": "r²SCAN, with Bader's analysis of the density", "program": "our DFT code", "known_error": "In our tests on over 100 crystals, our DFT code's and VASP's mean charges of an element differed by 0.01 e in the median, and by about 0.3 e at most, in perchlorates, where our DFT code's match a calculation with all the electrons."}, "notes": ["Sites are numbered by element in the order of the structure's list, and are given only where an element's atoms differ by 0.05 e or more.", "A Bader charge is not an oxidation state: in a salt it's usually smaller, and in an alloy it also counts how the atoms share the space.", "Our own script averages the atoms' charges, and gives any maximum of the density on a bond between two like atoms of a non-metal or metalloid to those atoms.", "Electrons between the atoms, as in an electride, count as an atom's unless the density has a maximum there."], "values": {"mean_charges_e": {"Mg": 1.57, "Ag": -0.48, "Al": 0.98}, "charges_of_unlike_sites_e": {"Ag1": -0.29, "Ag2": -0.52, "Ag3": -0.54, "Ag4": -0.53, "Ag5": -0.43, "Ag6": -0.52}, "mean_basin_volumes_Å3": {"Mg": 6.2, "Ag": 20.6, "Al": 12.2}}, "structure": {"cell": {"a": 4.106, "c": 20.533}, "sites": [["Mg", "2g", 0, 0, 0.1977], ["Mg", "2g", 0, 0, 0.3992], ["Ag", "1c", 0.5, 0.5, 0], ["Ag", "2e", 0, 0.5, 0.5], ["Ag", "2h", 0.5, 0.5, 0.1975], ["Ag", "2h", 0.5, 0.5, 0.3991], ["Ag", "4i", 0, 0.5, 0.0965], ["Ag", "4i", 0, 0.5, 0.2984], ["Al", "1a", 0, 0, 0]], "relaxed_in": "r²SCAN", "starting_structure": "a calculated one from the Alexandria database"}, "ground_state": {"method": "r²SCAN", "program": "our DFT code", "energy_above_hull_meV_per_atom": 13, "magnetic_order": "none"}, "run_times": {"this_property": ["Our DFT code, r²SCAN single point with Bader charges (20 atoms, 676 k-points): 31 s on 16 vCPUs (Intel Xeon)."]}}